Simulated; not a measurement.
{"formula": "BN", "space_group": "F-43m", "property": "thermal expansion", "method": {"name": "the quasi-harmonic approximation to first order (Grüneisen's relation), by finite displacements in r²SCAN", "program": "The DFT code for the forces and stresses, with our own scripts for the phonons and their sums", "known_error": "In our test of r²SCAN on 31 insulators without moments, mostly simple and all bonded in three dimensions, the mean coefficient near 300 K was typically 9% from the measured one, and nine in ten were within 20%."}, "notes": ["The phonons are frozen waves at 5 special wavevectors, in supercells of up to 8 atoms, with the crystal pulled and pushed by up to 0.8%.", "The modes and the stiffness are kept as at 0 K, so above 300 K a real crystal's coefficient usually rises further than these do.", "The full quasi-harmonic approximation, which lets the crystal soften as it swells, tends to overshoot in insulators. Here it takes each frequency as a straight line in the strain, which raised its value by 1 to 8% in our test on seven cubic crystals.", "In our test, a finer set of wavevectors typically moved the Grüneisen parameter of a group of modes by under 0.1, but by up to 0.4, and its mean frequency by up to 6%.", "Left out are defects, melting and other changes of phase, and any anharmonicity beyond the modes' shift with strain.", "A mean coefficient is over the directions, and at one temperature unless a range is named. The bulk moduli are Reuss's bound. Those at 0 and 300 K are the static lattice's at those temperatures' volumes, so they have only the softening that comes from swelling. The modes are grouped by frequency, and their Grüneisen parameters are weighted by heat capacity. Those, the thermal pressures and any compliances are at the volume of 0 K with zero-point motion, and the mean coefficient is the thermal pressure over three times the modulus there.", "The remaining notes are on the crystal's structure and ground state.", "The measured crystal that matches it was made under high pressure, and may be only metastable at normal pressure.", "A real form can lie above another if it is made at high pressure or temperature. DFT can also misrank two forms, as r²SCAN puts rutile above anatase, and hcp Co above bcc.", "The gap in r²SCAN is typically 20 to 30% too narrow, by our tests."], "caution": "Some of these results are doubtful; see the notes after them.", "structure": {"cell": {"a": 3.61}, "sites": [["B", "4a", 0, 0, 0], ["N", "4c", 0.25, 0.25, 0.25]], "relaxed_in": "r²SCAN", "starting_structure": "a measured one from the Crystallography Open Database"}, "values": {"mean_linear_expansion_at_300_K_1e-6_per_K": 1.8, "mean_linear_expansion_by_temperature_1e-6_per_K": {"100 K": null, "200 K": 0.6, "300 K": 1.8, "400 K": 2.9, "500 K": 3.7, "700 K": 4.7, "1000 K": 5.4, "1300 K": 5.8}, "mean_linear_expansion_from_300_to_1000_K_1e-6_per_K": 4.2, "fully_quasi_harmonic_expansion_at_300_K_1e-6_per_K": 1.8, "mean_gruneisen_parameter_at_300_K": 0.91, "mean_frequency_by_third_of_the_modes_cm-1": {"lowest": 589, "middle": 890, "highest": 1069}, "gruneisen_parameter_by_third_of_the_modes": {"lowest": 0.7, "middle": 1.2, "highest": 1.1}, "part_of_mean_expansion_by_third_of_the_modes_1e-6_per_K": {"lowest": 0.8, "middle": 0.7, "highest": 0.4}, "thermal_pressure_at_300_K_MPa_per_K": 2.0, "zero_point_swelling_percent_of_volume": 1.19, "volume_at_300_K_Å3_per_atom": 5.95, "density_at_300_K_g_per_cm3": 3.46, "static_bulk_modulus_GPa": 392, "bulk_modulus_at_0_K_GPa": 378, "bulk_modulus_at_300_K_GPa": 378, "heat_capacity_at_constant_pressure_at_300_K_J_per_K_mol_atoms": 8.1, "specific_heat_at_300_K_J_per_g_K": 0.649}, "measured": ["The measured bulk modulus is 395 GPa, at 295 K, by x-ray diffraction under pressure, on single crystals (Datchi et al., arXiv:cond-mat/0702656, 2007).", "The measured heat capacity is 7.98 J/(K·mol of atoms), at 300 K (quoted by Adachi, Properties of Semiconductor Alloys, 2009).", "The measured linear thermal expansion is 1.15 × 10⁻⁶/K, at room temperature (quoted by Schick et al., arXiv:1701.03966, 2017).", "Measured: bulk modulus 369 GPa (cubic).", "Measured: bulk modulus 387 GPa (zincblende, X-ray diffraction under pressure).", "Measured: bulk modulus 377 GPa (c-BN).", "Measured: density 3.49 g/cm³ (zincblende, ceramic, sintered compact).", "Measured: density 3.45 g/cm³ (zincblende, experimental, not X-ray).", "Measured: density 3.48 g/cm³ (cubic, theoretical full density).", "Measured: heat capacity 16 J/(mol K) (at 300 K).", "Measured: heat capacity 14.9 J/(mol K) (zincblende, 300 K).", "Measured: heat capacity 15.79 J/(mol K) (c-BN, cubic, 298.15 K, adiabatic calorimetry).", "Measured: linear thermal expansion coefficient 4.8 10⁻⁶/K (cubic, below 500 C).", "Measured: linear thermal expansion coefficient 1.2 10⁻⁶/K (zinc blende, 300 K).", "Measured: linear thermal expansion coefficient 3.5 10⁻⁶/K (cubic (zincblende), 273 to 673 K, approximate).", "Measured: volume 5.91 Å³/atom (diffraction)."], "ground_state": {"method": "r²SCAN", "program": "dft", "energy_above_hull_meV_per_atom": 59, "magnetic_order": "none"}, "notes_on_the_results": {"notes": ["The wavevectors were chosen by the learned potentials PET-OMAD and PET-MAD, which give 1.9 and 1.8 × 10⁻⁶/K for the mean coefficient, on structures that the potentials relaxed and DFT didn't. In our tests such a set typically missed a denser one's mean coefficient by 1%, and one time in ten by 4%.", "At 100 K these wavevectors give a mean coefficient of 0.0 × 10⁻⁶/K, which may be far off and isn't counted as a result, since they stand poorly for the lowest modes.", "No mode at these wavevectors has a negative Grüneisen parameter.", "In DFT the crystal passes our test of stability at the wavevectors that give these numbers, near the volume that zero-point motion gives it. It is stable throughout the zone in the learned potentials PET-OMAD, PET-MAD and PET-OMat, on structures that the potentials relaxed and DFT didn't.", "A separate calculation of its harmonic spectrum, by frozen waves, found no imaginary mode at its own wavevectors.", "The remaining notes are on the crystal's structure and ground state.", "The crystal lies 59 meV per atom above another structure of this formula, a measured one (COD 9008997) in space group P6_3/mmc, whose strongest bonds, judged by their lengths, form layers."]}, "run_times": {"this_property": ["The learned potential PET-OMAD, relaxation, and quasi-harmonic phonons in supercells (2-atom unit cell): 30 s on 4 vCPUs (AMD EPYC).", "The learned potential PET-MAD, relaxation, and quasi-harmonic phonons in supercells (2-atom unit cell): 32 s on 4 vCPUs (AMD EPYC).", "The learned potential PET-OMat, relaxation, and quasi-harmonic phonons in supercells (2-atom unit cell): 29 s on 4 vCPUs (AMD EPYC).", "r²SCAN single point, 26 runs: from 1 s (2 atoms, 12×12×12 k-mesh) to 20 s (8 atoms, 225 k-points) on 4 vCPUs (Intel Xeon), summing to 4.6 min.", "Together these used 25 vCPU-minutes."]}}